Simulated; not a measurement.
{"formula": "TbPdSn", "space_group": "Pnma", "property": "Bader charges", "method": {"name": "r²SCAN, with Bader's analysis of the density", "program": "our DFT code", "known_error": "In our tests on ten compounds of lanthanides with 4f in the core, our DFT code's charge on the lanthanide was 0.03 to 0.08 e higher than VASP's, and no other element's differed by more."}, "notes": ["A Bader charge is not an oxidation state: in a salt it's usually smaller, and in an alloy it also counts how the atoms share the space.", "Our own script averages the atoms' charges, and gives any maximum of the density on a bond between two like atoms of a non-metal or metalloid to those atoms.", "Electrons between the atoms, as in an electride, count as an atom's unless the density has a maximum there.", "The values leave out spin–orbit coupling.", "The remaining notes are on the crystal's structure and ground state.", "A real form can lie above another if it is made at high pressure or temperature. DFT can also misrank two forms, as r²SCAN puts rutile above anatase, and hcp Co above bcc.", "Tb is calculated as trivalent, with its 4f electrons held in the core, so their moment and levels are left out. Its PAW file is pslibrary's, regenerated with an added f projector that was set by agreement with VASP.", "The ground state's values with spin–orbit coupling are our DFT code's without it, plus the changes that VASP finds in r²SCAN, since our DFT code can't add it with our PAW files that hold 4f electrons in the core."], "structure": {"cell": {"a": 7.237, "b": 4.624, "c": 7.926}, "sites": [["Tb", "4c", 0.0097, 0.25, 0.2069], ["Pd", "4c", 0.2975, 0.25, 0.9166], ["Sn", "4c", 0.195, 0.25, 0.588]], "relaxed_in": "r²SCAN", "starting_structure": "a calculated one from the Materials Project"}, "values": {"mean_charges_e": {"Tb": 1.59, "Pd": -1.18, "Sn": -0.41}, "mean_basin_volumes_Å3": {"Tb": 17.9, "Pd": 23.7, "Sn": 24.7}}, "ground_state": {"method": "r²SCAN", "program": "our DFT code", "energy_above_hull_meV_per_atom": 7, "magnetic_order_without_4f_moments": "none"}, "notes_on_the_results": {"notes": ["The remaining notes are on the crystal's structure and ground state.", "The crystal lies 7 meV per atom above another structure of this formula, one built by analogy with a form of TbPtSn, in space group P-62m."]}, "run_times": {"this_property": ["Our DFT code, r²SCAN single point with Bader charges (12 atoms, 320 k-points): 55 s on 4 vCPUs (AMD EPYC)."]}}